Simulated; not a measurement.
{"formula": "Mn6CoNi", "space_group": "P4/mmm", "property": "relaxed structure and formation energy", "method": {"name": "r²SCAN", "program": "dft", "known_error": "On magnetic metals in our tests, it missed measured formation enthalpies by 0.08 eV per atom and volumes by 2% on average. Its competing phases and elements may have used any of our builds. Put on one zero, their energies agreed within 0.13 meV per atom in nine of ten, but about one magnetic run in fifty ended in another state."}, "notes": ["A learned potential took the relaxation's first steps, and DFT finished it. No distortion of lower symmetry was looked for, except any that an order of spins or orbitals brings, so the crystal may be unstable against one.", "The hull is built from a list of measured and predicted phases of these elements, in the same method. Most of those were relaxed by a learned potential and then loosely by DFT, which in a few left the potential's cell as it was.", "In our tests the cohesive energies of 22 transition metals missed by 0.4 eV per atom on average, and a compound carries its elements' errors in proportion.", "The states at the Fermi level are averaged over about 0.1 eV.", "A label such as Mn1 counts that element's sites, in the structure's order.", "r²SCAN puts the magnetic metals Cr, Fe and Co too low in energy beside many of their compounds, so one that has been made can seem unstable, most of all where that element is among its competing phases. In our tests, the formation energies of CoSb, Co₂P, Zr₂Co, HfCo₂, FeGe, FeSi and Cr₃Si lay about 0.1 to 0.2 eV per atom above measured ones, but those of Pt's alloys with Cr or Fe (CrPt₃, FePt, FePt₃ and Fe₃Pt) lay about as far below.", "A non-collinear magnetic order, of which none was calculated, may be lower.", "r²SCAN can give a metal moments that are too large, or that the real one lacks, and can choose the wrong order.", "r²SCAN's large moments on Mn made several metals' volumes over 5% too large in our tests."], "caution": "Some of these results are doubtful; see the notes after them.", "structure": {"cell": {"a": 5.194, "c": 3.772}, "sites": [["Mn", "2e", 0, 0.5, 0.5], ["Mn", "4j", 0.25, 0.25, 0], ["Co", "1b", 0, 0, 0.5], ["Ni", "1d", 0.5, 0.5, 0.5]], "relaxed_in": "r²SCAN", "before_relaxation": {"source": "a calculated one from the Alexandria database", "space_group": "P4/mmm", "cell": {"a": 5.021, "c": 3.56}, "sites": [["Mn", "2e", 0, 0.5, 0.5], ["Mn", "4j", 0.2485, 0.2485, 0], ["Co", "1b", 0, 0, 0.5], ["Ni", "1d", 0.5, 0.5, 0.5]]}}, "values": {"formation_energy_eV_per_atom": -0.093, "energy_above_hull_meV_per_atom": 66, "cohesive_energy_eV_per_atom": 3.69, "band_gap_eV": 0.0, "states_at_fermi_level_per_eV_per_atom": 0.37, "unenhanced_sommerfeld_coefficient_mJ_per_K2_per_mol_of_atoms": 0.87, "density_g_per_cm3": 7.3, "volume_Å3_per_atom": 12.72, "magnetic_order": "ferrimagnetic", "kind_of_order_is_decided_in_this_method": true, "net_moment_μB_per_formula_unit": 7.0, "dimensions_of_bonding": 3, "is_polar": false, "nearest_neighbours_Å": {"Mn–Co": 2.6, "Mn–Mn": 2.6, "Mn–Ni": 2.6}, "neighbours": {"Mn1": "2 Co at 2.60 Å, 2 Ni at 2.60 Å and 8 Mn at 2.63 Å [cuboctahedron]", "Mn2": "8 Mn (4 at 2.60 and 4 at 2.63 Å), 2 Ni at 2.63 Å and 2 Co at 2.63 Å [cuboctahedron]", "Co": "12 Mn (4 at 2.60 and 8 at 2.63 Å) [cuboctahedron]", "Ni": "12 Mn (4 at 2.60 and 8 at 2.63 Å) [cuboctahedron]"}, "shortest_distances_of_other_pairs_Å": {"Co–Ni": 3.67, "Co–Co": 3.77, "Ni–Ni": 3.77}, "lowest_mixture_of_other_formulas": [{"formula": "Mn2Co", "space_group": "I4/mmm", "share_of_atoms": 0.375, "formation_energy_eV_per_atom": -0.227, "structure_is_from": "our own calculations"}, {"formula": "Mn3Ni2", "space_group": "P4/mmm", "share_of_atoms": 0.312, "formation_energy_eV_per_atom": -0.235, "structure_is_by_analogy": true}, {"formula": "Mn", "share_of_atoms": 0.312}], "energy_above_that_mixture_meV_per_atom": 66}, "notes_on_the_results": {"notes": ["The formation energy is relative to antiferromagnetic δ-Mn (lower in r²SCAN than its usual form), ferromagnetic fcc Co (lower in r²SCAN than its usual form) and ferromagnetic fcc Ni.", "Another structure of this formula, one from Alexandria in space group Cmmm, is level with the crystal, and has nearly the same volume.", "In its magnetic order, a distortion strains the crystal by up to 2.5% and shifts atoms by up to 0.06 Å, which is averaged out in the structure that is given."]}, "run_times": {"relaxation_and_ground_state": ["The learned potential PET-OMat, first guess at the structure, which DFT may not use (8 atoms): 9 s on 4 vCPUs (AMD EPYC).", "r²SCAN single point, 35 runs (spin-polarised): from 11 s (8 atoms, 175 k-points) to 42 s (8 atoms, 400 k-points, light settings) on 4 vCPUs (AMD EPYC), summing to 13 min.", "r²SCAN single point, 12 runs (spin-polarised): from 9 s (8 atoms, 400 k-points, light settings) to 65 s (16 atoms, 256 k-points, light settings) on 16 vCPUs (AMD EPYC), summing to 4.5 min.", "r²SCAN relaxation, 9 runs (spin-polarised): from 9 s (8 atoms, 360 k-points, 4 steps) to 34 s (16 atoms, 192 k-points, 8 steps) on 16 vCPUs (AMD EPYC), summing to 3.0 min.", "r²SCAN single point with band energies (8 atoms, 900 k-points, bands at 347 k-points, spin-polarised): 19 s on 16 vCPUs (AMD EPYC).", "Together these used 2.9 vCPU-hours."]}}